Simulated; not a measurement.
{"formula": "Cr4GaC2As", "space_group": "P-6m2", "property": "optical response and colour of a metal", "method": {"name": "r²SCAN", "program": "dft", "known_error": "In our tests on 21 metals, its reflectance near 633 nm missed the measured one by 4 percentage points in the median, but by 19 to 28 in copper, TiN and AuAl₂, and in an earlier test by 38 in VN."}, "notes": ["The spectrum is that of independent particles, without local fields or spin–orbit coupling. The free electrons' damping isn't calculated, but taken as 0.1 eV. The transitions between bands are smeared by 0.1 eV, and their lifetimes, which would smooth peaks and dips, are left out.", "A reflectance is a flat surface's at normal incidence, and the colour is that of its mirror reflection in daylight. They and ε are means over polarisations. The film is free-standing and has that mean ε, and the sunlight is AM1.5G. The sphere is far smaller than the wavelength, and a value for a range is a mean over photon energy.", "These are the figures of the magnetic order that is given, and can change much with that order. The plasma energy and colour can be far off if the moments are false.", "The lowest plasmon is taken as the first energy at which ε₁ rises through zero with an ε₂ under 2, or under 5 if that zero is sharp. The strongest peak of energy loss can lie far higher. Over 8 eV ε₁ often grazes zero, so the plasmon can be many eV wide, and another zero could have counted. Its energy hasn't been tested against measurement.", "The remaining notes are on the crystal's structure and ground state.", "r²SCAN puts the magnetic metals Cr, Fe and Co too low in energy beside many of their compounds, so one that has been made can seem unstable, most of all where that element is among its competing phases.", "r²SCAN can give a metal moments that are too large, or that the real one lacks, and can choose the wrong order."], "structure": {"cell": {"a": 3.055, "c": 11.832}, "sites": [["Cr", "2g", 0, 0, 0.3455], ["Cr", "2h", "1/3", "2/3", 0.1742], ["Ga", "1a", 0, 0, 0], ["C", "2i", "2/3", "1/3", 0.2581], ["As", "1d", "1/3", "2/3", 0.5]], "relaxed_in": "r²SCAN", "starting_structure": "a calculated one from the Open Quantum Materials Database"}, "values": {"unscreened_plasma_energy_of_free_electrons_eV": 2.54, "least_unscreened_plasma_energy_over_polarisations_eV": 2.1, "polarisation_of_plasmon_and_onset": "across c", "lowest_plasmon_eV": 20.87, "interband_onset_eV": null, "reflectance_percent": {"450 nm": 47, "550 nm": 51, "633 nm": 55, "650 nm": 54}, "permittivity_at_633_nm": {"ε1": 6.4, "ε2": 26}, "interband_ε2": {"0.5 eV": 25, "0.75 eV": 29, "1 eV": 28, "1.25 eV": 30, "1.5 eV": 27, "2 eV": 25, "3 eV": 16, "5 eV": 12}, "colour_CIELAB": {"L*": 77, "a*": 2, "b*": 5, "C*": 5}, "sunlight_absorbed_by_an_opaque_piece_percent": 47, "daylight_through_a_10_nm_film_percent": 22, "width_of_hyperbolic_range_eV": 0.0, "absorption_of_a_small_sphere_in_water_um2_per_um3": {"400 to 700 nm": 12, "700 to 1350 nm": 3.7}, "mean_interband_ε2_from_800_to_2500_nm": 28}, "ground_state": {"method": "r²SCAN", "program": "dft", "energy_above_hull_meV_per_atom": 54, "magnetic_order": "ferrimagnetic"}, "notes_on_the_results": {"notes": ["The free electrons' plasma energy is 2.54 eV (2.7 across c and 2.1 along c). The plasmon is given for light polarised across c, where the crystal conducts best. That polarisation's ε₁ first rises through zero at 0.48 eV, but with an ε₂ of 27 that is too damped to count as a plasmon. The lowest zero that is sharp, or has little loss, is the plasmon at 20.87 eV.", "Up to 8 eV, the mean ε₂ of the transitions between bands has a local peak of 31 at 1.2 eV. For light polarised across c, the ε₂ of the transitions between bands is already over 1 at 0.3 eV, the lowest energy that is looked at, so no onset is given. A clear window, in which it stays under 1 just above the plasmon, is looked for only where the plasmon lies under 5 eV.", "At 633 nm, depending on the polarisation, it reflects 54% across c and 57% along c, a contrast of 3 points.", "The absorption of a small sphere of it in water has no strong, clear peak between 0.5 and 5 eV, but rises to 43 μm² per μm³ by 5 eV. The sphere's plasmon needs ε₁ near −3.5 and a small ε₂.", "From 2.03 eV to 2.51 eV, ε₁ is negative for one polarisation and positive for another, and that is the widest of several such stretches. But to count as hyperbolic it has to be larger in size than ε₂ in both, and no such range is 0.05 eV wide. Within that stretch it comes nearest at 2.32 eV, where ε is 5.4 + 18i across c and −2.2 + 18i along c."]}, "run_times": {"this_property": ["r²SCAN single point with independent-particle optics (8 atoms, 1,280 k-points, 100 bands, k·p interpolation between the k-points, spin-polarised): 2.2 min on 4 vCPUs (AMD EPYC)."]}}